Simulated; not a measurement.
{"series": "Guests put into the same voids of amorphous TiB₂, in which only the guest changes", "guest": "Ge", "host": "amorphous TiB₂", "what": "One extra Ge atom, put in turn into each cell's roomiest void and the roomiest that lies 4.5 Å or more from that, and the lowest way that was found out of the place in which it comes to rest. That can be the site of a host atom, which it has pushed away. These are single hops, often uphill or with neighbours moving too, and not a path across the film.", "method": "Plane-wave PAW DFT in our DFT code, in neutral cells at the host's own lattice, with a Gaussian smearing of 0.1 eV and no vibrational terms. r²SCAN relaxed the atoms to about 0.025 eV/Å, and ran climbing-image elastic bands to 0.06, at the one k-point (¼, ¼, ¼) and without the program's default test that a top has only one unstable direction. Its energies are single points with a search for lower electronic states, on a shifted 2×2×2 mesh, with a smooth cutoff centred on 510 eV, and are extrapolated to no smearing. PBEsol and RPBE have the same structures, scaled to the host's volume in that functional, with no relaxation or search of their own, so a very low barrier can come out negative. They start from r²SCAN's state, or for a foreign guest from V to Ni afresh, with a moment on it.", "search": "The learned potential PET-MAD-S 1.6 let the guest fall, up to six times, to any lower state that it found within 2 Å or behind a barrier under 0.3 eV. It then pulled it in up to 16 directions until it rested in a well 2 Å or more away, and relaxed up to six of those paths. r²SCAN ran up to four of the lowest. From r²SCAN's start, another learned potential then made bands to up to 32 points around the guest, and r²SCAN ran up to three of the lowest. Where r²SCAN met a lower start, both searches proposed again from there, for up to six rounds in all. r²SCAN's lowest band from the last start that moves the guest 1.8 Å or more is given, with any that ends in a well preferred. In 1 of the voids a like guest's result pointed to a much lower path or site, so its path, or its whole structure with this guest in its place, was tried too, with more rounds from any lower start. ", "definitions": "The solution energy is the cell's with the guest, less the host's and that of an atom of the guest's element. Where the host relaxed to a lower state once the guest was taken out, that state is the reference (host_settled_by_eV). The barrier is the path's top over its start, and the top over the element is the sum of those two. Any settling of the glass along the path counts in its top and end. Where the guest's resting place includes the chief moves of a still lower state, which the same cell reached once a guest was taken out in another run, that one is the reference (host_settled_in_another_run_by_eV). An element's reference is its crystal, relaxed in each functional: diamond-type Ge. A rate is (kT/h) exp(−barrier/kT), with that prefactor assumed, for a guest that is already at the start. It ignores the hop back, and so is no rate of diffusion. Neighbours lie within 0.45 Å of the sum of the two covalent radii. Charges and volumes are Bader's, and are null where the program warned of unstable basins at or beside the guest, and for Be, whose charges proved erratic. Moments are Hirshfeld's, and in a host that is otherwise no magnet a small one on the cell alone may be an artefact. atoms_near lists those within 3.6 Å of the guest, by their x, y and z from it in Å. band is at the one k-point, and gives each image's distance of the guest from its start in Å, and its energy in eV. Of the other bands, an unfinished one was usually stopped as too high, so its top is no saddle, and one to no well ends under 0.05 eV below its top. band's_warnings are the program's own codes. estimated_change_at_a_relaxed_volume_eV comes from the pressures and the bulk modulus, and isn't included in any value.", "lab_check": "This missed its check. It rests on three loose measurements of Cu's activation energy, with a mark of 25% on average. The last probably includes the energy of solution, and our mean top over the element is 58% under it. We found no value that we could use for amorphous Ta–N, Ta–Si–N, Ti–Si–N, W–N or a carbide. In 32 scored cases in metallic glasses the same barrier was on average 53% off, and too low in all. So these single hops' barriers and rates shouldn't be taken for those of long-range diffusion. No solution energy was checked.", "known_errors": "Sites differ, so in nitrides and carbides a case's mean solution energy has a standard error of about 0.24 eV (34% of its typical size), and its mean barrier one of 0.23 eV (18%). In other hosts those are 0.16 eV (26%) and 0.18 eV (16%). A missed path leaves a barrier too high, and a missed site leaves a solution energy too high and usually its barrier too low. A settling of the glass that no run exposed counts as binding, and leaves a solution energy too low. The later rounds of the search lowered the first round's top by over 0.1 eV in 161 of 791 voids. In 5% of hops the motion across the top is chiefly the host's, so the barrier of the guest's own step may differ. In 15 cases, a search twice as hard from another seed moved 90 solution energies by a mean of 0.24 eV (31% of their mean size): 22 down and 14 up by over 0.1 eV, and at worst by 2.0. It moved 88 barriers by a mean of 0.29 eV (22% of their mean size): 22 down and 24 up by over 0.1 eV, and at worst by 2.5. It moved those 15 cases' mean barriers by a mean of 0.16 eV (12% of their mean size). Going from the one k-point to the mesh moved 1309 barriers of voids and vacancies by a mean of 0.05 eV (5% of their mean size), and a 3×3×3 mesh then moved 16 voids' barriers by a mean of 0.02 eV (1% of their mean size). VASP's r²SCAN, on the same structures, differed from 23 barriers by a mean of 0.005 eV (0.5% of their mean size). The test of a top's order left 13 voids' barriers unchanged, 12 of them in metallic glasses. Three more, in trial cells of nitrides, gave no comparison, as the repeat found a lower start. No larger cell was tried.", "the_host": {"cells": "3 periodic cells with no surface, chosen from four or five for a low energy and no strong Bragg peak, though so small a cell can be partly ordered or demixed. Learned potentials quenched them from the melt (NEP89, under 1 GPa, at about 100 and 500 K/ps). The learned PET-MAD-S 1.6 annealed each briefly and kept whichever of 450 or more local disturbances, swaps of unlike atoms among them, lowered it, and r²SCAN relaxed it to about zero stress. Such a glass can still settle further, and a deposited film can be more porous, less pure or crystalline.", "atoms_in_a_cell": {"B": 80, "Ti": 40}, "in_r²SCAN_without_spin": {"density_g_cm3": 4.17, "one_cell's_rough_bulk_modulus_GPa": 210, "states_at_the_Fermi_level_per_eV_and_atom": 0.28, "mean_Bader_charges_e": {"B": -0.72, "Ti": 1.43}}}, "over_the_voids": {"solution_energy_eV": {"count": 6, "r²SCAN's_range": [2.01], "r²SCAN's_standard_error": 0.3, "methods'_agreement_beyond_0.05_eV": {"on_each_member's_sign": {"agree": 6, "disagree": 0}, "on_each_pair's_order": {"agree": 15, "disagree": 0}}}, "barrier_eV": {"count": 6, "r²SCAN's_range": [0.84, 3.2], "r²SCAN's_standard_error": 0.37, "methods'_agreement_beyond_0.05_eV": {"on_each_member's_sign": {"agree": 6, "disagree": 0}, "on_each_pair's_order": {"agree": 13, "disagree": 2}}}, "top_over_the_element_eV": {"count": 6, "r²SCAN's_range": [1.48, 3.7], "r²SCAN's_standard_error": 0.37, "methods'_agreement_beyond_0.05_eV": {"on_each_member's_sign": {"agree": 6, "disagree": 0}, "on_each_pair's_order": {"agree": 13, "disagree": 1, "too_close_to_tell": 1}}}}, "voids": [{"cell": 1, "took_the_site_of_a_host_atom": "B", "doubts": ["Some of these results are doubtful; see the notes after them."], "barrier_eV": {"r²SCAN": 3.2, "PBEsol": 3.07, "RPBE": 3.08}, "end_over_start_eV": {"r²SCAN": -0.22, "PBEsol": -0.15, "RPBE": -0.22}, "log10_of_the_hop's_rate_per_s": {"100 °C": {"r²SCAN": -30.3, "PBEsol": -28.5, "RPBE": -28.7, "spread": 1.8}, "400 °C": {"r²SCAN": -10.8, "PBEsol": -9.8, "RPBE": -9.9, "spread": 1.0}}, "host_settled_by_eV": {"r²SCAN": 1.1}, "in_r²SCAN": {"start's_distance_from_the_void_Å": 1.8, "at_the_start": {"neighbours": {"B": {"count": 5, "shortest_Å": 2.15, "mean_Å": 2.28}, "Ti": {"count": 5, "shortest_Å": 2.63, "mean_Å": 2.8}}, "charge_e": 0.08, "volume_Å³": 14.8, "moment_μB": 0.0, "cell's_moment_μB": 0.7}, "host_atoms_displaced_over_1_Å_at_the_start": {"B": 5, "Ti": 2}, "rise_in_the_cell's_pressure_on_insertion_GPa": 1.13, "estimated_change_at_a_relaxed_volume_eV": {"solution_energy": -0.05, "barrier": -0.08}, "at_the_top": {"neighbours": {"B": {"count": 3, "shortest_Å": 2.1, "mean_Å": 2.12}, "Ti": {"count": 5, "shortest_Å": 2.45, "mean_Å": 2.64}}, "charge_e": -0.5, "volume_Å³": 17.4, "moment_μB": 0.0}, "moving_most_across_the_top": "Ti, 2.5 Å from the guest", "at_the_end": {"neighbours": {"B": {"count": 6, "shortest_Å": 2.06, "mean_Å": 2.26}, "Ti": {"count": 4, "shortest_Å": 2.72, "mean_Å": 2.96}}, "charge_e": 0.43, "volume_Å³": 13.6, "moment_μB": 0.0}, "jump_Å": 2.76, "neighbours_left_behind": 6, "other_atoms_that_moved_over_1_Å": ["Ti 3.0", "B 1.1", "B 1.0"], "band": [[0.0, 0.0], [0.0, 0.17], [0.1, 0.43], [1.0, 1.31], [1.3, 1.94], [1.6, 2.98], [1.6, 0.86], [2.0, 0.92], [2.1, 0.26], [2.1, -0.13], [2.8, -0.06]], "band's_warnings": ["neb_end_point"], "other_bands'_tops_eV": ["4.46", "4.97", "5.49 (unfinished)", "4.25 (unfinished)", "4.93 (unfinished)"], "moved_with_spin": false, "rise_in_the_cell's_pressure_from_start_to_top_GPa": 1.06}, "notes_on_the_results": {"doubts": ["The motion across the top is chiefly that of other atoms, so the barrier of the hopping atom's own step may differ.", "The host settled by 1.1 eV around this guest, so its cell is no longer quite the one that other guests met."]}}, {"cell": 1, "took_the_site_of_a_host_atom": "B", "doubts": ["Some of these results are doubtful; see the notes after them."], "solution_energy_eV": {"r²SCAN": 0.77, "PBEsol": 0.18, "RPBE": 0.74}, "barrier_eV": {"r²SCAN": 1.41, "PBEsol": 1.65, "RPBE": 1.24}, "top_over_the_element_eV": {"r²SCAN": 2.18, "PBEsol": 1.84, "RPBE": 1.98}, "end_over_start_eV": {"r²SCAN": 0.14, "PBEsol": 0.43, "RPBE": 0.04}, "log10_of_the_hop's_rate_per_s": {"100 °C": {"r²SCAN": -6.1, "PBEsol": -9.4, "RPBE": -3.8, "spread": 5.6}, "400 °C": {"r²SCAN": 2.6, "PBEsol": 0.8, "RPBE": 3.9, "spread": 3.1}}, "host_settled_by_eV": {"r²SCAN": 2.42}, "in_r²SCAN": {"start's_distance_from_the_void_Å": 1.8, "at_the_start": {"neighbours": {"B": {"count": 4, "shortest_Å": 2.07, "mean_Å": 2.19}, "Ti": {"count": 5, "shortest_Å": 2.48, "mean_Å": 2.61}}, "charge_e": -0.12, "volume_Å³": 13.8, "moment_μB": 0.0}, "host_atoms_displaced_over_1_Å_at_the_start": {"B": 5, "Ti": 1}, "rise_in_the_cell's_pressure_on_insertion_GPa": 1.64, "estimated_change_at_a_relaxed_volume_eV": {"solution_energy": -0.03, "barrier": -0.16}, "at_the_top": {"neighbours": {"B": {"count": 2, "shortest_Å": 1.91, "mean_Å": 2.15}, "Ti": {"count": 4, "shortest_Å": 2.34, "mean_Å": 2.61}}, "charge_e": -0.16, "volume_Å³": 15.9, "moment_μB": 0.0}, "moving_most_across_the_top": "the guest", "at_the_end": {"neighbours": {"B": {"count": 2, "shortest_Å": 2.05, "mean_Å": 2.12}, "Ti": {"count": 6, "shortest_Å": 2.67, "mean_Å": 2.81}}, "charge_e": -0.38, "volume_Å³": 17.2, "moment_μB": 0.0}, "jump_Å": 2.29, "neighbours_left_behind": 5, "other_atoms_that_moved_over_1_Å": ["B 2.0"], "band": [[0.0, 0.0], [0.0, 0.28], [0.0, 0.95], [0.1, 1.31], [0.1, 0.84], [0.1, 0.86], [0.3, 0.96], [1.0, 1.46], [1.5, 1.17], [2.0, 0.4], [2.3, 0.17]], "other_bands'_tops_eV": ["2.04", "1.60 (unfinished)", "1.61 (unfinished)", "1.61 (unfinished)", "2.01 (unfinished)", "2.48 (unfinished)"], "moved_with_spin": false, "rise_in_the_cell's_pressure_from_start_to_top_GPa": 2.03}, "notes_on_the_results": {"doubts": ["The host settled by 2.4 eV around this guest, so its cell is no longer quite the one that other guests met."]}}, {"cell": 2, "solution_energy_eV": {"r²SCAN": 0.65, "PBEsol": 0.1, "RPBE": 0.56}, "barrier_eV": {"r²SCAN": 0.84, "PBEsol": 1.06, "RPBE": 0.88}, "top_over_the_element_eV": {"r²SCAN": 1.48, "PBEsol": 1.16, "RPBE": 1.43}, "end_over_start_eV": {"r²SCAN": 0.63, "PBEsol": 0.94, "RPBE": 0.75}, "log10_of_the_hop's_rate_per_s": {"100 °C": {"r²SCAN": 1.6, "PBEsol": -1.4, "RPBE": 1.1, "spread": 3.0}, "400 °C": {"r²SCAN": 6.9, "PBEsol": 5.2, "RPBE": 6.6, "spread": 1.7}}, "in_r²SCAN": {"start's_distance_from_the_void_Å": 0.2, "at_the_start": {"neighbours": {"B": {"count": 3, "shortest_Å": 2.15, "mean_Å": 2.24}, "Ti": {"count": 4, "shortest_Å": 2.52, "mean_Å": 2.62}}, "charge_e": -0.12, "volume_Å³": 15.9, "moment_μB": 0.0, "cell's_moment_μB": 0.3, "atoms_near": "B 1.89 0.05 1.02; B 0.87 -1.66 -1.22; B 0.40 -0.50 -2.26; B 2.30 -0.91 -0.30; Ti -2.30 1.01 0.19; Ti 0.50 -2.15 1.24; B 1.26 1.42 1.76; Ti 1.74 2.01 -0.47; Ti -1.56 -1.54 -1.60; B 0.01 2.55 1.10; B -0.42 -0.59 2.74; B -1.88 0.82 -2.20; B -1.27 2.33 -1.68; B -1.95 -0.06 2.50; B -0.28 3.13 -0.50; B -0.90 -0.18 -3.30; B 0.34 2.73 -2.08; B 0.17 -3.30 -1.03; B -1.12 -3.33 0.03; B 1.45 1.65 -2.76"}, "host_atoms_displaced_over_1_Å_at_the_start": {}, "rise_in_the_cell's_pressure_on_insertion_GPa": 1.61, "estimated_change_at_a_relaxed_volume_eV": {"solution_energy": -0.04, "barrier": -0.07}, "at_the_top": {"neighbours": {"B": {"count": 2, "shortest_Å": 2.06, "mean_Å": 2.1}, "Ti": {"count": 5, "shortest_Å": 2.34, "mean_Å": 2.68}}, "charge_e": -0.29, "volume_Å³": 17.0, "moment_μB": 0.0, "atoms_near": "B 0.79 -0.04 1.91; B -0.76 0.68 1.88; Ti -1.25 1.79 -0.85; Ti 1.64 -1.69 0.43; Ti -0.44 -0.99 -2.43; B -2.46 -0.15 -1.16; Ti -1.90 -2.03 -0.11; B -0.01 -2.86 -0.88; B 1.95 -1.05 -2.04; B 2.36 1.94 0.87; B -0.18 -3.03 1.04; Ti -2.99 0.31 1.15; B 3.15 0.68 0.17; B 1.14 3.06 0.24; Ti -1.05 -1.51 2.74; B 1.27 -1.47 2.70; B -1.56 2.32 1.81; B -0.75 1.35 -3.07; Ti 0.75 2.34 2.42; B 1.48 0.02 -3.13; B 3.34 -0.29 -1.16; B 1.31 -2.73 -1.88; B -2.33 0.76 -2.61"}, "moving_most_across_the_top": "the guest", "at_the_end": {"neighbours": {"B": {"count": 3, "shortest_Å": 2.09, "mean_Å": 2.21}, "Ti": {"count": 6, "shortest_Å": 2.4, "mean_Å": 2.6}}, "charge_e": -0.6, "volume_Å³": 17.4, "moment_μB": 0.0}, "jump_Å": 2.04, "neighbours_left_behind": 4, "other_atoms_that_moved_over_1_Å": [], "band": [[0.0, 0.0], [0.6, 0.01], [1.0, 0.46], [1.5, 0.77], [1.9, 0.63], [2.0, 0.59], [2.0, 0.58]], "other_bands'_tops_eV": ["0.77", "2.80 (unfinished)", "4.53 (unfinished)"], "moved_with_spin": false, "rise_in_the_cell's_pressure_from_start_to_top_GPa": 1.02}}, {"cell": 2, "took_the_site_of_a_host_atom": "B", "solution_energy_eV": {"r²SCAN": 0.89, "PBEsol": 0.76, "RPBE": 0.82}, "barrier_eV": {"r²SCAN": 2.68, "PBEsol": 2.77, "RPBE": 2.52}, "top_over_the_element_eV": {"r²SCAN": 3.57, "PBEsol": 3.53, "RPBE": 3.34}, "end_over_start_eV": {"r²SCAN": 2.12, "PBEsol": 2.29, "RPBE": 2.03}, "log10_of_the_hop's_rate_per_s": {"100 °C": {"r²SCAN": -23.3, "PBEsol": -24.6, "RPBE": -21.1, "spread": 3.5}, "400 °C": {"r²SCAN": -6.9, "PBEsol": -7.6, "RPBE": -5.7, "spread": 1.9}}, "host_settled_in_another_run_by_eV": {"r²SCAN": 0.52}, "in_r²SCAN": {"start's_distance_from_the_void_Å": 3.3, "at_the_start": {"neighbours": {"B": {"count": 3, "shortest_Å": 2.08, "mean_Å": 2.17}, "Ti": {"count": 5, "shortest_Å": 2.51, "mean_Å": 2.77}}, "charge_e": -0.06, "volume_Å³": 16.7, "moment_μB": 0.0}, "host_atoms_displaced_over_1_Å_at_the_start": {"B": 4}, "rise_in_the_cell's_pressure_on_insertion_GPa": 3.46, "estimated_change_at_a_relaxed_volume_eV": {"solution_energy": -0.08, "barrier": -0.17}, "at_the_top": {"neighbours": {"B": {"count": 3, "shortest_Å": 2.22, "mean_Å": 2.28}, "Ti": {"count": 4, "shortest_Å": 2.45, "mean_Å": 2.81}}, "charge_e": -0.08, "volume_Å³": 19.0, "moment_μB": 0.0}, "moving_most_across_the_top": "B, 2.2 Å from the guest", "at_the_end": {"neighbours": {"B": {"count": 3, "shortest_Å": 2.18, "mean_Å": 2.27}, "Ti": {"count": 4, "shortest_Å": 2.62, "mean_Å": 2.7}}, "charge_e": -0.28, "volume_Å³": 19.8, "moment_μB": 0.0}, "jump_Å": 3.21, "neighbours_left_behind": 7, "other_atoms_that_moved_over_1_Å": ["B 2.3", "B 1.1", "Ti 1.1"], "band": [[0.0, 0.0], [0.4, 0.06], [0.5, 1.31], [1.1, 1.47], [1.9, 2.08], [2.4, 2.88], [3.2, 2.34]], "other_bands'_tops_eV": ["2.90", "3.56", "3.56 (unfinished)", "4.26 (unfinished)"], "moved_with_spin": false, "rise_in_the_cell's_pressure_from_start_to_top_GPa": 1.57}}, {"cell": 3, "doubts": ["Some of these results are doubtful; see the notes after them."], "solution_energy_eV": {"r²SCAN": 2.01, "PBEsol": 2.03, "RPBE": 2.02}, "barrier_eV": {"r²SCAN": 1.69, "PBEsol": 1.43, "RPBE": 1.52}, "top_over_the_element_eV": {"r²SCAN": 3.7, "PBEsol": 3.46, "RPBE": 3.53}, "end_over_start_eV": {"r²SCAN": 1.67, "PBEsol": 1.3, "RPBE": 1.54}, "log10_of_the_hop's_rate_per_s": {"100 °C": {"r²SCAN": -10.0, "PBEsol": -6.4, "RPBE": -7.6, "spread": 3.6}, "400 °C": {"r²SCAN": 0.5, "PBEsol": 2.4, "RPBE": 1.8, "spread": 1.9}}, "in_r²SCAN": {"start's_distance_from_the_void_Å": 1.8, "at_the_start": {"neighbours": {"B": {"count": 3, "shortest_Å": 2.0, "mean_Å": 2.03}, "Ti": {"count": 7, "shortest_Å": 2.39, "mean_Å": 2.86}}, "charge_e": -0.32, "volume_Å³": 16.3, "moment_μB": 0.0, "atoms_near": "B -1.80 0.79 -0.41; B -0.36 1.29 -1.55; B 1.31 -1.55 -0.32; Ti 1.33 0.02 1.98; Ti 1.76 1.97 -0.63; Ti -1.53 -1.07 -1.99; Ti 1.49 -0.47 -2.46; B 1.59 -2.19 1.26; Ti -2.66 -0.33 1.35; Ti -1.17 2.61 1.07; B -0.36 2.87 -1.00; B 0.63 -2.43 -1.76; B -1.30 -1.92 2.08; Ti -0.23 -3.20 0.28; B 0.70 2.26 2.29; B -3.15 0.06 -0.98; B -0.37 1.03 -3.18; B 0.38 -2.34 2.42; B 3.06 1.10 1.17; B -0.66 1.65 3.01; B -2.35 -2.53 0.85; Ti 3.54 -0.41 -0.40"}, "host_atoms_displaced_over_1_Å_at_the_start": {"Ti": 1}, "rise_in_the_cell's_pressure_on_insertion_GPa": 3.99, "estimated_change_at_a_relaxed_volume_eV": {"solution_energy": -0.27, "barrier": 0.02}, "at_the_top": {"neighbours": {"B": {"count": 5, "shortest_Å": 2.24, "mean_Å": 2.33}, "Ti": {"count": 5, "shortest_Å": 2.47, "mean_Å": 2.67}}, "charge_e": -0.17, "volume_Å³": 15.3, "moment_μB": 0.0}, "moving_most_across_the_top": "B, 2.4 Å from the guest", "at_the_end": {"neighbours": {"B": {"count": 4, "shortest_Å": 2.04, "mean_Å": 2.15}, "Ti": {"count": 5, "shortest_Å": 2.41, "mean_Å": 2.51}}, "charge_e": -0.45, "volume_Å³": 14.9, "moment_μB": 0.0}, "jump_Å": 2.77, "neighbours_left_behind": 7, "other_atoms_that_moved_over_1_Å": ["B 2.0", "Ti 1.3"], "band": [[0.0, 0.0], [0.5, 0.18], [0.9, 0.34], [1.3, 1.22], [1.5, 1.7], [1.6, 1.44], [1.7, 1.24], [1.8, 1.25], [2.2, 1.49], [2.6, 1.55], [2.8, 1.45]], "band's_warnings": ["neb_end_point"], "other_bands'_tops_eV": ["1.80", "1.80", "2.01", "1.92 (unfinished)", "2.74 (unfinished)"], "proposed_paths_that_gave_no_band": 1, "moved_with_spin": false, "rise_in_the_cell's_pressure_from_start_to_top_GPa": -0.12}, "notes_on_the_results": {"doubts": ["The end lies under 0.05 eV below the top, on the band or in the single points, so the guest may fall straight back."]}}, {"cell": 3, "took_the_site_of_a_host_atom": "B", "solution_energy_eV": {"r²SCAN": 1.09, "PBEsol": 0.99, "RPBE": 1.1}, "barrier_eV": {"r²SCAN": 2.58, "PBEsol": 2.85, "RPBE": 2.51}, "top_over_the_element_eV": {"r²SCAN": 3.67, "PBEsol": 3.85, "RPBE": 3.61}, "end_over_start_eV": {"r²SCAN": 2.34, "PBEsol": 2.72, "RPBE": 2.34}, "log10_of_the_hop's_rate_per_s": {"100 °C": {"r²SCAN": -22.0, "PBEsol": -25.7, "RPBE": -20.9, "spread": 4.8}, "400 °C": {"r²SCAN": -6.2, "PBEsol": -8.2, "RPBE": -5.6, "spread": 2.6}}, "in_r²SCAN": {"start's_distance_from_the_void_Å": 2.9, "at_the_start": {"neighbours": {"B": {"count": 3, "shortest_Å": 2.08, "mean_Å": 2.15}, "Ti": {"count": 5, "shortest_Å": 2.49, "mean_Å": 2.58}}, "charge_e": -0.34, "volume_Å³": 15.5, "moment_μB": 0.0}, "host_atoms_displaced_over_1_Å_at_the_start": {"B": 2}, "rise_in_the_cell's_pressure_on_insertion_GPa": 3.56, "estimated_change_at_a_relaxed_volume_eV": {"solution_energy": -0.21, "barrier": -0.24}, "at_the_top": {"neighbours": {"B": {"count": 2, "shortest_Å": 2.09, "mean_Å": 2.14}, "Ti": {"count": 4, "shortest_Å": 2.35, "mean_Å": 2.43}}, "charge_e": -0.41, "volume_Å³": 16.6, "moment_μB": 0.0}, "moving_most_across_the_top": "the guest", "at_the_end": {"neighbours": {"B": {"count": 2, "shortest_Å": 2.02, "mean_Å": 2.03}, "Ti": {"count": 5, "shortest_Å": 2.37, "mean_Å": 2.57}}, "charge_e": -0.54, "volume_Å³": 16.7, "moment_μB": 0.0}, "jump_Å": 2.11, "neighbours_left_behind": 5, "other_atoms_that_moved_over_1_Å": ["Ti 1.6"], "band": [[0.0, 0.0], [0.3, 0.71], [0.3, 1.6], [0.3, 1.69], [1.0, 2.46], [1.6, 2.64], [2.1, 2.48]], "other_bands'_tops_eV": ["3.13", "4.76", "3.13 (unfinished)", "3.70 (unfinished)", "5.09 (unfinished)"], "moved_with_spin": false, "rise_in_the_cell's_pressure_from_start_to_top_GPa": 1.65}}], "run_times": ["a search for paths on the learned potential PET-MAD-S 1.6 (121 atoms): 8,167 s on 16 vCPUs (AMD EPYC).", "r²SCAN relaxations and elastic bands in our DFT code, for a guest in a void, 16 runs (121 atoms): 23 to 171 s each on one H100.", "searches for saddles and their ends with a learned potential, and not DFT, 7 runs (121 atoms): 18 to 107 s each on one shared H100.", "searches for lower electronic states, and single points in r²SCAN, PBEsol and RPBE, in our DFT code, 9 runs (120 to 121 atoms): 25 to 111 s each on one H100.", "a search for paths on the learned potential PET-MAD-S 1.6, 2 runs (121 atoms): 1,631 to 1,970 s each on 4 vCPUs (AMD EPYC, AMD EPYC 9755).", "r²SCAN relaxation of an element's crystal in our DFT code (2 atoms): 7 s on 8 vCPUs (AMD EPYC).", "PBEsol relaxation of an element's crystal in our DFT code (2 atoms): 6 s on 8 vCPUs (AMD EPYC).", "RPBE relaxation of an element's crystal in our DFT code (2 atoms): 7 s on 8 vCPUs (AMD EPYC).", "searches for lower electronic states, and single points in r²SCAN, PBEsol and RPBE, in our DFT code, 2 runs (120 atoms): 23 to 28 s each on one H200."]}